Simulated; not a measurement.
{"formula": "Bi2Ti4O11", "space_group": "C2/c", "property": "vacancy", "of": {"defect": "O vacancy", "site": ["O", "8f", 0.1839, 0.259, 0.7228], "charge": 0}, "method": {"name": "r²SCAN supercell, relaxed in a fixed cell", "program": "dft", "known_error": "In 25 pure metals the vacancy's energy was 0.3 eV from the measured one on average and up to 1.1 eV off, and O's in twelve oxides 0.8 eV and up to 1.9; no alloy or metallic compound was checked, and of magnetic compounds only two oxides, whose O vacancies were 0.3 and 0.9 eV too high."}, "notes": ["It is in a supercell of 102 atoms that repeats every 9.3 Å.", "In the compound the chemical potential of O is at most its element's, and wherever it is lower, the vacancy costs less by as much.", "Only the neutral defect was calculated, though in a crystal with a gap a charged one may cost less.", "An element's sites are numbered in the order in which the structure lists them.", "The values leave out spin–orbit coupling."], "structure": {"cell": {"a": 14.673, "b": 3.805, "c": 15, "beta": 93.01}, "sites": [["Bi", "8f", 0.1788, 0.1717, 0.3197], ["Ti", "8f", 0.0522, 0.2508, 0.6403], ["Ti", "8f", 0.1464, 0.26, 0.0171], ["O", "4e", 0, 0.7718, 0.25], ["O", "8f", 0.054, 0.2496, 0.9254], ["O", "8f", 0.0786, 0.2519, 0.1285], ["O", "8f", 0.1376, 0.2469, 0.5345], ["O", "8f", 0.1839, 0.259, 0.7228], ["O", "8f", 0.2308, 0.2335, 0.9171]], "relaxed_in": "r²SCAN", "starting_structure": "a measured one from the Crystallography Open Database"}, "values": {"formation_energy_with_its_atom_put_in_its_element_eV": 3.76, "the_same_with_no_atom_moved_eV": 4.27, "element_as": "O₂ molecules", "change_of_net_moment_muB": 0.0}, "ground_state": {"method": "r²SCAN", "program": "dft", "energy_above_hull_meV_per_atom": 0, "magnetic_order": "none"}, "notes_on_the_results": {"notes": ["Of the sites that DFT relaxed, the cheapest is O5.", "Relaxing moves the nearest atoms: 2 Bi by 0.24 Å inwards on average; 1 Ti by 0.14 Å outwards. The only distance that shortens by 0.4 Å or more, to under 3.6 Å, is Bi–Bi, from 3.58 to 3.16 Å.", "The crystal's gap in r²SCAN is 2.56 eV, and the vacancy leaves 2.0 electrons in it, about 1.0 eV above the valence band.", "A learned potential (PET-OMat) gave DFT its first guesses. It also pushed the atoms around this vacancy to look for other minima, and the lowest that it reached in that way led DFT to a higher form. Also relaxed: O2, 0.66 eV higher (its largest move is Ti's 0.46 Å, its shortest new contact is O–Ti at 1.82 Å and its highest filled level lies about 2.7 eV above the valence band); O6 from the undistorted crystal, 0.74 eV higher (its largest move is Bi's 0.43 Å and its highest filled level lies about 1.8 eV above the valence band); O5 from a pushed guess, 0.92 eV higher (its largest move is Bi's 0.74 Å, its shortest new contact is Bi–O at 2.20 Å and its highest filled level lies about 2.7 eV above the valence band); O6 from its first guess, 1.22 eV higher; O1, 1.62 eV higher; O4, 1.62 eV higher. A further site was relaxed only with that potential, which can't rule out O3.", "The remaining notes are on the crystal's structure and ground state.", "Without spin–orbit coupling, a wide gap in r²SCAN of an oxide of Bi is typically within about 10% of the measured edge of absorption."]}, "run_times": {"this_property": ["The learned potential PET-OMat, relaxations of a supercell with a vacancy (101 atoms, 6 defect positions): 2.4 min on 16 vCPUs (AMD EPYC).", "r²SCAN relaxation in a fixed cell, 13 runs (4 k-points): from 31 s (101 atoms, 6 steps) to 85 s (101 atoms, spin-polarised, 8 steps) on 16 vCPUs (AMD EPYC), summing to 12 min.", "r²SCAN single point, 26 runs: from 11 s (34 atoms, 48 k-points) to 96 s (101 atoms, 4 k-points, spin-polarised) on 16 vCPUs (AMD EPYC), summing to 21 min.", "r²SCAN single point (34 atoms, 12 k-points): 15 s on 4 vCPUs (AMD EPYC).", "Together these used 9.5 vCPU-hours.", "Its runs, timed or not, include those on the perfect crystal, but not any shared ones behind its element's energy."]}}